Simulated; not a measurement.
{"what": "The least recoil energy that knocks Cl off a surface, as in sputtering and in the ion step of plasma atomic layer etching", "surface": "bare Cu(100), then modified (added Cl: 12 in the cell, or 11.8 per nm²)", "kick": "It's given to the Cl atom, along the outward normal.", "series": "Other records change the material, its ending, the modifier, its coverage, the kicked atoms or the angle.", "method": "Born–Oppenheimer molecular dynamics in plane-wave PAW DFT, with r²SCAN in VASP, a cutoff of 400 eV and no dipole correction. It has a shifted 2×2 mesh, Gaussian smearing of 0.2 eV, whose free energy it follows, and the PAW files Cl and Cu.", "search": "The kicked atoms are given one common velocity, and the rest start still, at 0 K. Velocity Verlet moves them on VASP's forces, with no thermostat and a time step that keeps each move under about 0.1 Å. As bonds stretch, the electrons are solved again from spin-polarised starts, and a lower state is taken. A trial near the threshold then goes back to about where that state became the lower. The energy that it still gains is added to the outward motion of the kicked atoms and their ligands. A trial ends once the leading atom has turned back, or has come clear, with whatever it carries, by 2.5 Å more than the covalent radii's sum and at least 4 Å, or by 0.8 Å less once it's over the whole slab and pulled by under 0.2 eV/Å. One that does neither in 1.6 ps or 700 steps, or that nears the slab's next image, counts as not leaving. One that is clear counts as leaving if it has energy to spare. That is its kinetic energy along the normal, less the binding that remains and the numerical drift of the total energy, of which a hot molecule, or one with atoms that weren't kicked, is charged only its rise's share. The binding comes from the slab and the fragment calculated apart, each neutral and as it stands. Kicks are tried until one that takes it off and one that doesn't lie within 6%. That assumes that a stronger kick never does less, which can fail where the atom runs into others or can take them with it. Where that seemed likely, a weaker kick was tried too.", "limits": "This is one site and one direction, and counts only the first flight. What leaves is taken to be neutral, and the electrons stay in their lowest state that was found. Their total spin is free to change, which a real flight may be too quick for, and would then cost more. There are no vibrations, which would spread the threshold, and no spin–orbit coupling, which would lower it for a heavy open-shell atom. It isn't the ion energy at which sputtering begins, since an ion passes on only part of its energy, and that has to be turned outwards.", "check_against_measurements": "Three thresholds in r²SCAN were checked against electron-beam damage. A threshold's largest part is the energy to free an atom, which was checked by 24 elements' cohesive energies, without zero-point or spin–orbit terms. In r²SCAN those are a mean of 0.36 eV (6%) off, and the differences between elements 0.51 eV (25%), of which 94% have the right sign. The three thresholds meet the marks that were set beforehand, but those differences miss theirs, of 20%, so a comparison between elemental solids is rough. Its bonds to other elements weren't checked.", "slab": "Cu₈₀Cl₁₂, over 101 Å². The slab was cut from the bulk crystal, with 5 atomic layers. The lowest 2 are held at the bulk's places. The modified layer is the lowest, in r²SCAN+rVV10 in our DFT code, of those that learned potentials proposed after 19,645 trial structures. A plasma leaves a layer that is less ordered, and often thicker. Its lattice is r²SCAN+rVV10's, from our DFT code. Its free atoms were relaxed in r²SCAN in VASP, to a largest force of 0.03 eV/Å.", "threshold_in_r²SCAN": {"eV": 7.21, "between_eV": [7.051, 7.394], "found": "where the spare energy vanishes, by interpolation", "the_Cl_leaves_just_above_it_as": "Cl", "ratio_to_the_frozen_removal_energy": 1.49}, "the_kicked_atoms": {"about": "In r²SCAN, before the kick. Bonds are judged by distance, up to 1.25 times the covalent radii's sum, but none is counted between a compound's cations, and only one for an H on a non-metal. Bader's charges scatter by about 0.1 e between like atoms.", "kicked_mass_Da": 35.5, "depth_of_the_Cl_under_the_highest_atom_Å": 0.0, "bonds_to_the_rest_Å": {"Cl–Cu": [2.13, 2.2]}, "Bader_charges_e": {"the_kicked_Cl": -0.51, "mean_of_the_atoms_that_hold_it": {"Cu": 0.57}}}, "frozen_removal_energy": {"about": "The energy to take the kicked atoms far away with every atom frozen, theirs and the slab's, as single points on the r²SCAN structure. The slab and the free atoms are each neutral, and each the lowest that a few starting spins led to. The other methods start from r²SCAN's electronic states, and only rVV10 has long-range dispersion. Nothing relaxes, so it's more than a desorption energy.", "eV": {"r²SCAN": 4.82, "r²SCAN+rVV10": 4.97, "PBEsol": 5.08, "RPBE": 4.3}, "the_methods": "agree that it costs energy", "spread_eV": 0.79, "spread_%_of_r²SCAN's": 16.3, "moments_in_r²SCAN_μB": {"free Cl": 1, "the slab that is left": 0.3}}, "trials_in_r²SCAN": [{"kick_eV": 7.051, "outcome": "Cl comes clear, but would fall back", "after_fs": 225, "steps_calculated": 86, "highest_rise_Å": 6.5, "kinetic_energy_along_the_normal_eV": 0.27, "binding_that_remains_eV": 0.82, "spare_eV": -0.44, "gained_by_changes_of_spin_state_eV": 0.03, "drift_of_the_total_energy_%_of_the_kick": -1.5}, {"kick_eV": 7.394, "outcome": "Cl leaves", "after_fs": 150, "steps_calculated": 71, "highest_rise_Å": 5.85, "kinetic_energy_along_the_normal_eV": 1.2, "binding_that_remains_eV": 0.75, "spare_eV": 0.54, "gained_by_changes_of_spin_state_eV": 0.03, "drift_of_the_total_energy_%_of_the_kick": -1.1}, {"kick_eV": 7.522, "outcome": "Cl leaves", "after_fs": 140, "steps_calculated": 69, "highest_rise_Å": 5.75, "kinetic_energy_along_the_normal_eV": 1.43, "binding_that_remains_eV": 0.7, "spare_eV": 0.83, "gained_by_changes_of_spin_state_eV": 0.01, "drift_of_the_total_energy_%_of_the_kick": -1.4}], "the_slowest_flight_that_left": {"about": "In r²SCAN, after the kick of 7.394 eV. The rise, the kinetic energy and the pull are along the normal, for the centre of mass of the kicked atoms with any ligands that hung on them, less any that have broken away. Their moment is that within the PAW spheres, which hold only part of it.", "columns": ["fs", "rise_Å", "kinetic_energy_eV", "the_cell's_potential_energy_eV", "pull_back_eV_per_Å", "moment_μB"], "rows": [[8.42, 0.53, 7.17, 0.18, 0.83, 0.0], [17.21, 1.07, 6.48, 0.81, 1.69, 0.0], [24.95, 1.51, 5.65, 1.5, 2.02, 0.0], [34.94, 2.04, 4.58, 2.32, 1.99, 0.0], [45.9, 2.56, 3.63, 3.0, 1.67, 0.0], [57.92, 3.06, 2.88, 3.51, 1.32, 0.0], [71.01, 3.55, 2.31, 3.87, 1.0, 0.0], [85.18, 4.03, 1.88, 4.08, 0.77, 0.0], [102.85, 4.57, 1.61, 4.13, 0.44, 0.34], [118.78, 5.03, 1.42, 4.19, 0.35, 0.36], [138.2, 5.55, 1.27, 4.34, 0.23, 0.38]], "hardest_pull_eV_per_Å": 2.05, "at_a_rise_of_Å": 1.78, "as_Cl_comes_clear": {"angle_from_the_normal_deg": 35, "kinetic_energy_of_its_sideways_motion_eV": 0.57, "kinetic_energy_of_the_slab_eV": 1.13, "largest_move_of_an_atom_of_the_slab_Å": 1.38}}, "least_energy_of_a_particle_that_could_give_the_kick": {"about": "By the kinematics of one elastic head-on collision, from the r²SCAN threshold. They hold only for one direct hit from behind the atom, as by an electron that has crossed a thin foil, and aren't thresholds for a plasma's ions.", "an_ion_eV": {"He": 19.8, "Ne": 7.79, "Ar": 7.23, "Kr": 8.62, "Xe": 10.8}, "an_electron_keV": 106.0}, "tests_of_the_method": {"The frozen removal energy in r²SCAN on a Γ-centred 3×3 mesh": {"eV": 4.84, "difference_eV": 0.02, "difference_%": 0.4}}, "structure": {"about": "In Å, with atoms counted from 0.", "cell": [[10.07, 0.0, 0.0], [0.0, 10.07, 0.0], [0.0, 0.0, 25.8]], "symbols": ["Cu", "Cu", "Cu", "Cu", "Cu", "Cu", "Cu", "Cu", "Cu", "Cu", "Cu", "Cu", "Cu", "Cu", "Cu", "Cu", "Cu", "Cu", "Cu", "Cu", "Cu", "Cu", "Cu", "Cu", "Cu", "Cu", "Cu", "Cu", "Cu", "Cu", "Cu", "Cu", "Cu", "Cu", "Cu", "Cu", "Cu", "Cu", "Cu", "Cu", "Cu", "Cu", "Cu", "Cu", "Cu", "Cu", "Cu", "Cu", "Cu", "Cu", "Cu", "Cu", "Cu", "Cu", "Cu", "Cu", "Cu", "Cu", "Cu", "Cu", "Cu", "Cu", "Cu", "Cu", "Cu", "Cu", "Cu", "Cu", "Cu", "Cu", "Cu", "Cu", "Cu", "Cu", "Cu", "Cu", "Cu", "Cu", "Cu", "Cu", "Cl", "Cl", "Cl", "Cl", "Cl", "Cl", "Cl", "Cl", "Cl", "Cl", "Cl", "Cl"], "positions": [[1.259, 1.259, 2.0], [1.259, 3.776, 2.0], [1.259, 6.294, 2.0], [1.259, 8.811, 2.0], [3.776, 1.259, 2.0], [3.776, 3.776, 2.0], [3.776, 6.294, 2.0], [3.776, 8.811, 2.0], [6.294, 1.259, 2.0], [6.294, 3.776, 2.0], [6.294, 6.294, 2.0], [6.294, 8.811, 2.0], [8.811, 1.259, 2.0], [8.811, 3.776, 2.0], [8.811, 6.294, 2.0], [8.811, 8.811, 2.0], [2.518, 2.518, 3.78], [2.518, 5.035, 3.78], [2.518, 7.552, 3.78], [2.518, 0.0, 3.78], [5.035, 2.518, 3.78], [5.035, 5.035, 3.78], [5.035, 7.552, 3.78], [5.035, 0.0, 3.78], [7.552, 2.518, 3.78], [7.552, 5.035, 3.78], [7.552, 7.552, 3.78], [7.552, 0.0, 3.78], [0.0, 2.518, 3.78], [0.0, 5.035, 3.78], [0.0, 7.552, 3.78], [0.0, 0.0, 3.78], [3.765, 3.779, 5.583], [3.774, 6.281, 5.582], [3.794, 8.801, 5.568], [3.789, 1.273, 5.571], [6.296, 3.778, 5.579], [6.29, 6.301, 5.586], [6.316, 8.812, 5.584], [6.309, 1.259, 5.588], [8.804, 3.777, 5.583], [8.805, 6.292, 5.578], [8.82, 8.827, 5.595], [8.82, 1.258, 5.597], [1.245, 3.774, 5.589], [1.254, 6.289, 5.589], [1.249, 8.807, 5.581], [1.249, 1.265, 5.588], [5.014, 5.037, 7.391], [5.022, 7.571, 7.387], [5.087, -0.002, 7.377], [5.019, 2.516, 7.357], [7.545, 5.037, 7.37], [7.55, 7.577, 7.409], [7.589, 0.016, 7.435], [7.535, 2.501, 7.428], [-0.002, 5.04, 7.417], [-0.014, 7.559, 7.369], [0.017, 0.009, 7.467], [-0.04, 2.536, 7.404], [2.488, 5.019, 7.416], [2.518, 7.529, 7.369], [2.615, -0.022, 7.246], [2.497, 2.527, 7.392], [6.276, 6.299, 9.159], [6.252, 8.837, 9.214], [6.153, 1.303, 9.208], [6.263, 3.797, 9.159], [8.786, 6.304, 9.168], [8.864, 8.784, 9.229], [8.821, 1.269, 9.26], [8.782, 3.776, 9.214], [1.213, 6.43, 9.197], [3.709, 8.859, 9.21], [2.141, 2.41, 13.206], [1.217, 3.735, 9.211], [3.753, 6.32, 9.179], [2.808, 10.147, 13.828], [0.404, 0.479, 13.117], [3.77, 3.7, 9.169], [-0.701, -0.015, 11.101], [1.295, 8.661, 13.818], [2.504, 2.91, 10.903], [7.426, 2.654, 10.825], [11.886, 10.363, 9.241], [9.972, 5.112, 10.805], [2.518, 7.452, 10.774], [5.024, 5.077, 10.785], [-0.012, 2.608, 13.45], [7.422, 7.467, 10.817], [4.124, 11.817, 13.881], [5.026, 10.095, 10.751]], "held_atoms": [0, 1, 2, 3, 4, 5, 6, 7, 8, 9, 10, 11, 12, 13, 14, 15, 16, 17, 18, 19, 20, 21, 22, 23, 24, 25, 26, 27, 28, 29, 30, 31], "kicked_atoms": [90], "direction_of_the_kick": [0, 0, 1], "moves_of_over_0.2_Å_by_the_end_of_the_trial_at_7.394_eV": {"Cu 77": [-0.16, 0.43, 1.31], "Cu 78": [0.34, 0.15, 0.15], "Cl 81": [0.88, 0.36, -0.03], "Cl 82": [0.36, -0.13, 0.25], "Cl 88": [0.01, 0.08, 0.39], "Cl 90": [-1.74, -1.18, 5.85]}}, "run_times": ["r²SCAN relaxation in VASP, 2 runs (92 atoms): 2,236 to 3,797 s each on 32 vCPUs (AMD EPYC, Intel Xeon).", "single point in VASP (r²SCAN), 7 runs (91 to 92 atoms): 445 to 2,146 s each on 32 vCPUs (AMD EPYC, Intel Xeon).", "single points of a free atom or molecule in VASP, in several spin states (r²SCAN) (1 atoms): 31 s on 16 vCPUs (AMD EPYC).", "a leg of a r²SCAN trajectory in VASP, 20 runs (92 atoms): 4,579 to 17,160 s each on 32 vCPUs (AMD EPYC, Intel Xeon).", "single points in VASP (r²SCAN, r²SCAN+rVV10, PBEsol, RPBE), 2 runs (91 to 92 atoms): 795 to 1,400 s each on 32 vCPUs (AMD EPYC).", "single points of a free atom or molecule in VASP, in several spin states (r²SCAN, r²SCAN+rVV10, PBEsol, RPBE) (1 atoms): 41 s on 16 vCPUs (AMD EPYC).", "r²SCAN single point in VASP, with Bader's charges by critic2 (92 atoms): 521 s on 32 vCPUs (Intel Xeon)."]}